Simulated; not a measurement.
{"formula": "FeRhPt", "space_group": "Cmcm", "property": "orbital make-up of the electronic states", "method": {"name": "r²SCAN, with Löwdin's projections of the states", "program": "our DFT code", "known_error": "In our tests on 61 crystals, our DFT code and VASP agreed within 0.05 eV on a centre and 1 point on a share nine times in ten, but another choice of orbitals often changes a share by 10 to 60% of itself, and typically moves a centre by 0.1 eV, or by 0.3 for an early metal's d and 0.7 for a metal's p."}, "notes": ["Our DFT code projects the states on free atoms' orbitals, made orthogonal by Löwdin's method, and our own script averages over energy, so counts and shares are approximate.", "A shell's centre is the mean energy of the middle 80% of its filled states, over all its element's atoms, and its marks are the means around their 10% and 90% points. Its count includes its share of the bonds, so a formally empty shell has one too.", "Energies are from the Fermi level, and states are counted down to −12 eV. A shell may have gaps between its marks, so its centre is a mean and needn't be a level. Weight in a distant band can pull a mark far out, and the centre too.", "Densities of states are of both spins, and are converged to about 5%, except beside narrow peaks and in dips. Those at the Fermi level are averaged over about 0.1 eV, so beside a steep edge they take in its tail.", "The rest of the states lies in shells that aren't named, such as most elements' outer s, or in no orbital, as between the atoms. Most metals' empty p shells aren't projected on, so their neighbours' counts and shares take in part of that weight.", "These states are calculated without spin–orbit coupling, which would split Pt 5d.", "The remaining notes are on the crystal's structure and ground state.", "r²SCAN puts the magnetic metals Cr, Fe and Co too low in energy beside many of their compounds, so one that has been made can seem unstable, most of all where that element is among its competing phases.", "The magnetic orders were compared without spin–orbit coupling, which is strong on Rh, and can change which is lowest.", "r²SCAN can give a metal moments that are too large, or that the real one lacks, and can choose the wrong order."], "structure": {"cell": {"a": 3.662, "b": 11.748, "c": 3.914}, "sites": [["Fe", "4c", 0, 0.0837, 0.25], ["Rh", "4c", 0, 0.4207, 0.25], ["Pt", "4c", 0, 0.7447, 0.25]], "relaxed_in": "r²SCAN", "starting_structure": "a calculated one from the Alexandria database"}, "values": {"filled_shells": {"Fe 3d": {"electrons_per_atom": 6.4, "centre_eV": -3.62, "lower_mark_eV": -5.5, "upper_mark_eV": -1.1}, "Rh 4d": {"electrons_per_atom": 8.4, "centre_eV": -2.59, "lower_mark_eV": -5.3, "upper_mark_eV": -0.6}, "Pt 5d": {"electrons_per_atom": 9.0, "centre_eV": -3.7, "lower_mark_eV": -6.1, "upper_mark_eV": -1.1}}, "states_at_the_fermi_level_per_eV_per_atom": 0.62, "mean_states_per_eV_per_atom_in_ranges_from_the_fermi_level": {"−1.5 to 0 eV": 1.17, "−0.3 to 0 eV": 0.74, "0 to 0.3 eV": 0.63, "0 to 1.5 eV": 0.86}, "shares_at_the_fermi_level_percent": {"Rh 4d": 37, "Fe 3d": 29, "Pt 5d": 21, "the rest": 13}, "states_at_the_fermi_level_per_eV_per_atom_of_its_element": {"Fe 3d": 0.53, "Rh 4d": 0.7, "Pt 5d": 0.4}}, "ground_state": {"method": "r²SCAN", "program": "our DFT code", "energy_above_hull_meV_per_atom": 54, "magnetic_order": "ferromagnetic"}, "notes_on_the_results": {"notes": ["Within 1.5 eV of the Fermi level the density of states, per eV and atom and averaged over about 0.1 eV, is highest (1.47) at −0.60 eV. Within 1.5 eV of the Fermi level it is lowest (0.60) at +0.35 eV."]}, "run_times": {"this_property": ["Our DFT code, r²SCAN single point with density of states (6 atoms, 900 k-points, 6,137-point k-mesh for the density of states, spin-polarised): 55 s on 16 vCPUs (AMD EPYC)."]}}